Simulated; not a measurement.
{"material": "amorphous Sc₂O₃", "defect": "Ti in place of Sc", "method": "These results are calculated by density functional theory, in the hybrid HSE06 unless a key names another functional. The film is modelled by 6 periodic cells, with no surface, which were chosen from 11 for a low energy and a wide gap. First the learned potential PET-MAD-S 1.6 quenched them from the melt at about 300 K/ps, with springs to keep hot anions from pairing. r²SCAN then aged each by keeping whichever of over 100 local disturbances lowered it, and r²SCAN+rVV10 relaxed it to zero stress. Plain r²SCAN then relaxed its atoms once more. Each site is a random Sc atom of a cell. The film only relaxes about the defect, and isn't melted or annealed with it, so an impurity that was there during growth may be bonded otherwise. Our plane-wave PAW DFT code relaxed each charge at fixed volume and spin, first in r²SCAN (500 eV) from distorted starts and from the neighbouring charges' structures, and then in HSE06 (450 eV) from the best of those, at Γ. Spin–orbit coupling and zero-point motion are left out. Charged cells have Kumagai and Oba's correction, and vertical levels that of Gake et al., both in our own code, with the film's dielectric constants from perturbation theory in r²SCAN, at Γ in one to three of its cells.", "known_error": "In our tests, mostly on vacancies, H and main-group guests in oxides and nitrides, a site's thermodynamic level in HSE06 moved by 0.05 eV in VASP at the same structures (root mean square), by 0.2 in a cell four times as large, and by 0.2 with 60% more starts, which moved a mean of six sites by 0.1. Most hardly moved, and a few by 1 eV or more. Those starts moved HSE06's vertical levels by 0.4 eV, and formation energies in both HSE06 and r²SCAN by 0.2, apart from two sites in Si₃N₄. Where we compared them, HSE06's gaps of such cells lay from about 1.5 eV under measured ones (SiO₂ and AlN) to about 1 over (Nb₂O₅), so whether a level near an edge is in a real film's gap isn't settled.", "check_against_measurements": "In HSE06, eleven vertical levels in amorphous oxides were 0.9 eV from measured absorption, photoemission and detrapping energies (root mean square), which misses our bar of 0.6, though an absorption also has the attraction that these leave out. The error in a change was 1.2 eV, against 2.1 for predicting none. HSE06's thermodynamic levels in two silicate glasses failed against redox potentials in melts: under 80% of pairs were in order, and changes were worse than predicting none. A melt compensates each charge and these cells don't, and the errors follow the defect's charge, by about 1 eV for each unit.", "definitions": "A level is the Fermi level at which two relaxed charges are equal in energy, whatever barrier lies between them. A vertical level keeps the atoms of its first charge, and has no attraction between electron and hole. Each method's edges are its own highest filled and lowest empty levels of the same cell with nothing added. They can be tail states, and they and the film's own traps can lie on the miscoordinated atoms that a fast quench leaves. U is the level at which a charge gains an electron less that at which it loses one. It is given only at sites where every carrier is on or beside the defect, and the spin on the Ti changes in both steps with no bond between anions made or broken, so its mean needn't be the difference of the mean levels. A carrier counts as spread if under about half of it lies in a sphere of 15 atoms' volume. So small a cell can't hold a shallow, hydrogen-like state. A state with no unpaired electron is spin-restricted. Each method has its own state of each charge, which is the lowest that it found, except that one with a spread carrier has to be 0.7 eV lower to count, and one with a carrier trapped elsewhere 0.5 eV. Charges that weren't tried can be lower, as the film itself can trap further carriers. A bond is any contact within 0.45 Å of the covalent radii's sum that no third atom bridges at over 80°. Formation energies have the Fermi level at the method's own valence edge, and exchange atoms with ω-Ti and hcp Sc. They leave out what the glass itself gained, where undoing the defect shows a gain. If the Ti held all the change, its formal valence would be the charge plus 3. An atom's spin or share is that in its Voronoi cell.", "charges_tried": ["+1", "0", "−1"], "site": "4 of 6", "place_angstrom": [7.8, 5.11, 10.37], "bonds_of_the_Sc_that_was_there_in_r2scan": "O at 2.04, O at 2.06, O at 2.06, O at 2.13, O at 2.15, O at 2.20 Å", "the_host_cells_atoms_by_number_of_bonds_in_r2scan": {"O": {"3": 13, "4": 43, "5": 7}, "Sc": {"5": 8, "6": 32, "7": 2}}, "structure_before_relaxing_made_from_the_r2scan_host": {"lattice_angstrom": [[11.027, -0.122, -0.189], [-0.12, 10.62, 0.17], [-0.19, 0.171, 10.776]], "positions_angstrom": {"O1": [2.89, 3.08, 10.77], "O2": [1.71, 7.63, 6.31], "O3": [9.1, 9.19, 2.52], "O4": [2.95, 7.36, 9.34], "O5": [10.65, 0.15, 7.75], "O6": [8.34, 1.77, 1.38], "O7": [5.42, 10.42, 2.35], "O8": [5.38, 1.63, 0.07], "O9": [8.6, 3.64, 9.01], "O10": [4.48, 5.34, 0.27], "O11": [9.45, 4.36, 0.92], "O12": [4.14, 10.11, 10.25], "O13": [6.62, 3.95, 1.01], "O14": [6.63, 7.41, 5.62], "O15": [5.94, 8.07, 9.3], "O16": [0.76, 5.6, 4.47], "O17": [7.19, 2.51, 3.78], "O18": [2.58, 1.16, 2.16], "O19": [5.64, 10.41, 7.6], "O20": [5.43, 2.51, 8.28], "O21": [4.78, 2.36, 5.37], "O22": [0.58, 3.05, 1.67], "O23": [3.97, 7.84, 4.57], "O24": [7.42, 6.65, 0.58], "O25": [2.36, 10.09, 7.26], "O26": [10.72, 2.45, 6.21], "O27": [9.4, 1.03, 9.89], "O28": [2.3, 2.55, 6.88], "O29": [0.96, 5.65, 10.34], "O30": [1.84, 0.39, 9.85], "O31": [2.12, 5.39, 2.17], "O32": [0.4, 8.61, 9.09], "O33": [4.26, 7.55, 1.46], "O34": [9.73, 8.74, -0.01], "O35": [9.16, 7.34, 4.22], "O36": [3.1, 5.13, 5.84], "O37": [6.96, 10.06, 10.73], "O38": [10.52, 9.24, 5.62], "O39": [3.54, 4.68, 8.58], "O40": [1.35, 8.22, 3.77], "O41": [11.09, 0.06, 1.25], "O42": [9.83, 6.76, 6.66], "O43": [10.41, 6.72, 1.72], "O44": [6.25, 4.98, 9.05], "O45": [6.51, 7.95, 2.59], "O46": [0.88, 5.03, 7.56], "O47": [1.72, 0.42, 4.64], "O48": [4.54, 7.12, 7.3], "O49": [4.6, 2.7, 2.71], "O50": [0.0, 3.03, 9.31], "O51": [5.93, 4.58, 6.08], "O52": [9.88, 0.93, 3.95], "O53": [4.34, 10.42, 4.97], "O54": [9.8, 3.81, 3.63], "O55": [8.12, 8.81, 7.96], "O56": [1.45, 8.19, 0.75], "O57": [7.37, 5.39, 3.35], "O58": [1.94, 3.0, 3.96], "O59": [8.65, 4.44, 6.41], "O60": [4.61, 5.44, 3.57], "O61": [9.11, 6.43, 9.35], "O62": [7.87, 1.87, 6.7], "O63": [7.07, 10.08, 5.03], "Sc64": [2.46, 9.35, 9.08], "Sc65": [-0.14, 10.44, 10.15], "Sc66": [5.54, 8.98, 0.95], "Sc67": [8.99, 9.73, 4.45], "Sc68": [4.95, 6.31, 5.55], "Sc69": [5.68, 6.03, 1.89], "Sc70": [2.48, 6.34, 7.51], "Sc71": [3.37, 0.88, 0.34], "Sc72": [5.64, 3.76, 4.16], "Sc73": [2.7, 3.39, 2.0], "Sc74": [1.22, 3.93, 5.71], "Sc75": [6.25, 1.68, 1.88], "Sc76": [0.05, 4.94, 2.54], "Sc77": [2.6, 6.38, 3.9], "Sc78": [10.13, 2.63, 0.06], "Sc79": [8.93, -0.09, 0.85], "Sc80": [6.15, 0.87, 5.85], "Sc81": [5.58, 9.08, 4.0], "Sc82": [7.86, 8.22, 9.87], "Sc83": [9.63, 1.86, 7.99], "Sc84": [1.66, 4.04, 9.36], "Sc85": [8.2, 3.71, 2.39], "Sc86": [0.03, 7.37, 5.23], "Sc87": [7.08, 3.67, 7.59], "Sc88": [2.77, 6.6, 0.54], "Sc89": [10.04, 8.7, 7.46], "Sc90": [0.25, 8.77, 2.19], "Sc91": [6.23, 8.53, 7.34], "Sc92": [-0.27, 7.25, 10.59], "Sc93": [9.09, 2.5, 4.99], "Sc94": [2.58, 9.24, 5.36], "Sc95": [3.46, 1.41, 4.06], "Sc96": [4.05, 3.46, 6.97], "Sc97": [4.89, 3.71, 10.18], "Sc98": [5.78, 0.57, 9.27], "Sc99": [9.92, 5.15, 7.85], "Sc100": [8.43, 7.24, 2.36], "Sc101": [8.11, 6.07, 5.29], "Sc102": [4.82, 6.47, 9.22], "Sc103": [1.11, 0.87, 6.58], "Sc104": [0.62, 1.41, 3.02], "Ti105": [7.8, 5.11, 10.37]}}, "gap_in_hse06_ev": 5.51, "gap_in_r2scan_ev": 4.25, "levels": [{"charges": "+1/0", "above_valence_edge_in_hse06_ev": 3.76, "below_conduction_edge_in_hse06_ev": 1.75, "above_valence_edge_in_r2scan_ev": 3.26}, {"charges": "0/−1", "above_valence_edge_in_hse06_ev": 4.95, "below_conduction_edge_in_hse06_ev": 0.57, "above_valence_edge_in_r2scan_ev": 4.3}], "vertical_levels": [{"from_charge": "+1", "to_charge": "0", "above_valence_edge_in_hse06_ev": 4.93, "below_conduction_edge_in_hse06_ev": 0.58}, {"from_charge": "0", "to_charge": "+1", "above_valence_edge_in_hse06_ev": 2.56, "below_conduction_edge_in_hse06_ev": 2.96}, {"from_charge": "−1", "to_charge": "0", "above_valence_edge_in_hse06_ev": 3.93, "below_conduction_edge_in_hse06_ev": 1.58}], "u_by_charge_in_hse06_ev": {"0": 1.18}, "states_in_hse06": [{"charge": "+1", "unpaired_electrons": 0, "lowest_of_the_charges_tried_at_fermi_levels": "below 3.76 eV", "formation_energy_in_r2scan_ev": -1.54, "correction_included_in_hse06_ev": 0.07, "bonds_of_the_added_Ti": "O at 1.92, O at 1.93, O at 1.95, O at 1.96, O at 2.01, O at 2.06 Å", "unpaired_electrons_tried_in_either_method": [0], "starts": {"HSE06": 1, "r²SCAN": 6}, "largest_force_ev_per_angstrom": 0.039, "relaxed_positions_of_atoms_that_moved_over_0.15_angstrom": {"O9": [8.46, 3.65, 9.18], "O13": [6.72, 3.97, 0.85], "O50": [-0.13, 3.21, 9.23]}}, {"charge": "0", "unpaired_electrons": 1, "carriers": "on or beside the defect", "lowest_of_the_charges_tried_at_fermi_levels": "above 3.76 eV and below 4.95 eV", "formation_energy_in_r2scan_ev": 1.72, "bonds_of_the_added_Ti": "O at 1.93, O at 2.01, O at 2.02, O at 2.06, O at 2.16, O at 2.27 Å", "atoms_with_most_spin": [{"atom": "Ti105", "spin": 0.86}], "unpaired_electrons_tried_in_either_method": [1], "starts": {"HSE06": 1, "r²SCAN": 8}, "largest_force_ev_per_angstrom": 0.017}, {"charge": "−1", "unpaired_electrons": 2, "carriers": "on or beside the defect", "lowest_of_the_charges_tried_at_fermi_levels": "above 4.95 eV", "formation_energy_in_r2scan_ev": 6.01, "correction_included_in_hse06_ev": 0.09, "bonds_of_the_added_Ti": "O at 2.04, O at 2.07, O at 2.09, O at 2.18, O at 2.23, O at 2.34 Å", "atoms_with_most_spin": [{"atom": "Ti105", "spin": 1.48}], "other_minima": [{"uncorrected_energy_over_this_in_hse06_ev": 0.62, "unpaired_electrons": 0}], "unpaired_electrons_tried_in_either_method": [0, 2], "starts": {"HSE06": 2, "r²SCAN": 10}, "largest_force_ev_per_angstrom": 0.019, "relaxed_positions_of_atoms_that_moved_over_0.15_angstrom": {"O13": [6.5, 3.9, 1.11]}}]}